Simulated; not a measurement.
{"material": "amorphous Al₈₁Ta₇Hf₆La₆ oxide", "nominal_atomic_percent": {"Al": 31.15, "Hf": 2.31, "La": 2.31, "O": 61.54, "Ta": 2.69}, "how_its_cells_were_made": "The learned potential PET-MAD-S 1.6 cooled 6 melts of about 100 atoms (starting temperature 3000 to 3500 K) at 66 to 77 K/ps, with its pressure corrected to DFT's, to 45% of their starting temperature, and then to 300 K in a few ps. VASP, in r²SCAN+rVV10 without spin, then relaxed each glass's atoms and volume at 0 K. Springs kept the hot anions from pairing. So fast a quench leaves more disorder than a real glass has, and the composition may really crystallise or unmix.", "cell": "Number 5 of 6. One cell's values scatter about the glass's.", "atoms_in_the_cell": {"Al": 31, "Hf": 2, "La": 2, "O": 61, "Ta": 3}, "structure": {"method": "A learned potential's quench, last relaxed in r²SCAN+rVV10 by our DFT code.", "cubic_cell_side_angstrom": 10.402, "positions_angstrom": {"Al": [[4.01, 2.2, 1.37], [5.93, 0.28, 2.57], [2.43, 5.28, 6.0], [7.87, 3.66, 8.65], [0.04, 10.01, 0.8], [7.85, 6.59, 9.79], [6.15, 7.76, 4.32], [1.57, 9.92, 4.59], [7.78, 3.05, 1.57], [9.93, 9.15, 8.06], [2.73, 9.8, 2.12], [3.52, 6.07, 8.41], [2.7, 4.57, 3.27], [6.11, 7.49, 7.46], [6.55, 2.66, 4.18], [2.35, 8.8, 9.51], [0.27, 6.54, 8.22], [2.33, 0.3, 7.37], [0.14, 7.92, 3.05], [10.06, 5.5, 0.84], [7.37, 9.52, 9.8], [5.14, 4.14, 7.05], [5.52, 4.57, 0.03], [6.26, 1.91, 9.51], [7.81, 8.61, 2.19], [3.88, 6.86, 0.82], [8.76, 8.09, 5.89], [3.57, 7.14, 3.37], [3.57, 8.26, 6.2], [10.27, 1.6, 8.77], [10.39, 3.9, 7.06]], "Hf": [[2.19, 3.86, 9.49], [3.63, 2.13, 4.71]], "La": [[5.87, 0.47, 6.58], [9.64, 4.94, 4.02]], "O": [[2.23, 9.41, 6.14], [4.37, 8.19, 4.67], [1.63, 9.16, 0.66], [7.4, 4.24, 3.81], [5.38, 1.12, 4.29], [2.93, 10.28, 8.88], [1.71, 8.67, 3.36], [3.1, 5.82, 2.02], [4.99, 2.68, 10.37], [8.6, 4.81, 1.62], [2.46, 2.53, 0.61], [1.68, 5.7, 8.98], [7.01, 7.67, 5.91], [6.25, 4.07, 1.56], [1.15, 0.64, 2.1], [7.03, 5.04, 9.51], [9.4, 7.52, 7.4], [0.99, 8.23, 8.53], [5.52, 6.24, 0.84], [6.63, 9.27, 3.46], [6.8, 1.85, 2.5], [9.54, 9.07, 2.09], [7.72, 7.19, 1.05], [3.55, 7.49, 9.6], [6.98, 9.81, 1.09], [7.75, 2.62, 10.18], [0.72, 5.41, 6.56], [8.67, 9.78, 6.66], [3.81, 8.27, 1.96], [0.48, 4.02, 0.29], [0.18, 6.38, 2.26], [7.75, 7.09, 3.45], [2.98, 6.79, 6.88], [0.04, 0.32, 4.81], [3.84, 3.17, 2.85], [0.01, 1.26, 0.02], [9.18, 9.57, 9.66], [7.04, 7.93, 8.92], [2.52, 3.76, 5.02], [1.12, 3.8, 2.89], [4.94, 8.77, 7.19], [5.37, 5.89, 7.54], [10.07, 2.97, 5.62], [9.9, 7.66, 4.67], [9.61, 6.37, 9.77], [3.38, 4.35, 7.45], [2.59, 6.06, 4.38], [5.36, 6.35, 3.46], [8.84, 1.99, 7.83], [4.28, 0.49, 1.75], [2.79, 0.52, 3.91], [7.69, 1.64, 5.23], [6.22, 3.01, 8.02], [3.92, 4.96, 9.83], [6.47, 0.32, 8.9], [9.32, 2.45, 2.26], [0.97, 2.89, 8.18], [3.55, 1.33, 6.6], [5.36, 3.32, 5.49], [9.02, 4.61, 7.81], [0.47, 0.38, 7.61]], "Ta": [[0.65, 2.41, 1.65], [6.8, 5.79, 2.27], [9.32, 1.22, 5.97]]}}, "density": {"method": "The volume that VASP's r²SCAN+rVV10 gave after the learned potential's quench.", "known_error": "It was 4% from the measured density (root mean square) in 45 oxide glasses and dense films.", "g_per_cm3": 4.41}, "thermal_conductivity": {"method": "Calculated by the harmonic theory of Allen and Feldman, in r²SCAN+rVV10 without spin, by our plane-wave PAW DFT code. That relaxed the cell's atoms again at its volume, to 0.003 eV/Å, and found its force constants by perturbation theory, at 500 eV and Γ. They were interpolated to 4×4×4 wavevectors, with the long-ranged forces of the Born charges. A mode's diffusivity sums its couplings to the others by the heat flux, and we gave that sum's delta function a Gaussian's standard deviation of 1.4 meV, which is four spacings of the lower half of the modes. The modes have Bose–Einstein statistics, and the structure is frozen at every temperature. Anharmonicity, the long free paths of sound waves, any electrons' heat and a film's interfaces are left out.", "known_error": "It usually reads low, and it failed its check on films. For about 55 bulk oxide glasses at room temperature, it gave a median 0.8 of the measured value, and 0.65 to 1.1 for eight in ten. About a quarter of those were measured as diffusivities, which we multiplied by our own heat capacities. For 19 oxide and nitride films the median was 0.8 too, but that range was 0.5 to 1.6, and it predicted the changes between one laboratory's films no better than assuming none. In–Zn and In–Ga–Zn oxides read 0.45 to 0.75, and no oxide of Hf or Zr could be checked. Other temperatures are nearly unchecked, and the cold values can be much lower still, as Si₃N₄'s was at 100 K.", "at_300_k_w_per_m_k": 1.1, "along_x_y_and_z_at_300_k_w_per_m_k": [1.04, 1.09, 1.17], "by_temperature_w_per_m_k": {"100 K": 0.419, "150 K": 0.661, "200 K": 0.852, "250 K": 0.994, "300 K": 1.1, "400 K": 1.24, "500 K": 1.32, "600 K": 1.36}}, "dielectric_response": {"method": "Perturbation theory in r²SCAN+rVV10 by our DFT code, on a shifted 2×2×2 mesh, with the ions' part from the harmonic modes at Γ. One soft mode can dominate that part in a cell.", "known_error": "These weren't themselves checked against measurements. In 356 oxide cells both constants were a median 2% above those of a method in VASP, whose static constant erred by about 25% against measured oxides. That one was 1.6 to 1.8 times too high for five of nine films with much La or Zr, and only 0.4 to 0.6 of the four highest measured constants, those of Nb₂O₅, SrTa₂O₆, LaLuO₃ and a bismuth borate.", "electronic_dielectric_constant": 3.16, "static_dielectric_constant": 12.0, "mean_born_charges_e": {"Al": 2.84, "Hf": 4.42, "La": 4.01, "O": -1.97, "Ta": 5.15}}, "run_times": ["r²SCAN+rVV10 relaxation, perturbation theory with a field and Allen–Feldman sums in our DFT code (99 atoms): 377 s on 16 vCPUs (AMD EPYC)."]}